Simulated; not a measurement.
{"formula": "MgTaRu2", "space_group": "P4/mmm", "property": "orbital make-up of the electronic states", "method": {"name": "r²SCAN, with Löwdin's projections of the states", "program": "our DFT code", "known_error": "In our tests on 61 crystals, our DFT code and VASP agreed within 0.05 eV on a centre and 1 point on a share nine times in ten, but another choice of orbitals often changes a share by 10 to 60% of itself, and typically moves a centre by 0.1 eV, or by 0.3 for an early metal's d and 0.7 for a metal's p."}, "notes": ["Our DFT code projects the states on free atoms' orbitals, made orthogonal by Löwdin's method, and our own script averages over energy, so counts and shares are approximate.", "A shell's centre is the mean energy of the middle 80% of its filled states, over all its element's atoms, and its marks are the means around their 10% and 90% points. Its count includes its share of the bonds, so a formally empty shell has one too.", "Energies are from the Fermi level, and states are counted down to −12 eV, or −17 for Ta 5d. A shell may have gaps between its marks, so its centre is a mean and needn't be a level. Weight in a distant band can pull a mark far out, and the centre too.", "Densities of states are of both spins, and are converged to about 5%, except beside narrow peaks and in dips. Those at the Fermi level are averaged over about 0.1 eV, so beside a steep edge they take in its tail.", "The rest of the states lies in shells that aren't named, such as most elements' outer s, or in no orbital, as between the atoms. Most metals' empty p shells aren't projected on, so their neighbours' counts and shares take in part of that weight.", "These states are calculated without spin–orbit coupling, which would split Ta 5d."], "structure": {"cell": {"a": 3.129, "c": 6.252}, "sites": [["Mg", "1a", 0, 0, 0], ["Ta", "1b", 0, 0, 0.5], ["Ru", "2h", 0.5, 0.5, 0.26]], "relaxed_in": "r²SCAN", "starting_structure": "a calculated one from the Open Quantum Materials Database"}, "values": {"filled_shells": {"Ta 5d": {"electrons_per_atom": 3.8, "centre_eV": -3.0, "lower_mark_eV": -4.6, "upper_mark_eV": -0.9}, "Ru 4d": {"electrons_per_atom": 7.6, "centre_eV": -2.13, "lower_mark_eV": -4.1, "upper_mark_eV": -0.6}}, "states_at_the_fermi_level_per_eV_per_atom": 0.49, "mean_states_per_eV_per_atom_in_ranges_from_the_fermi_level": {"−1.5 to 0 eV": 1.16, "−0.3 to 0 eV": 0.7, "0 to 0.3 eV": 0.38, "0 to 1.5 eV": 0.25}, "shares_at_the_fermi_level_percent": {"Ru 4d": 52, "Ta 5d": 20, "the rest": 28}, "states_at_the_fermi_level_per_eV_per_atom_of_its_element": {"Ta 5d": 0.39, "Ru 4d": 0.52}}, "ground_state": {"method": "r²SCAN", "program": "our DFT code", "energy_above_hull_meV_per_atom": 0, "magnetic_order": "none"}, "notes_on_the_results": {"notes": ["Within 1.5 eV of the Fermi level the density of states, per eV and atom and averaged over about 0.1 eV, is highest (1.57) at −0.70 eV. Within 1.5 eV of the Fermi level it is lowest (0.092) at +0.90 eV."]}, "run_times": {"this_property": ["Our DFT code, r²SCAN single point with density of states (4 atoms, 726 k-points, 4,851-point k-mesh for the density of states): 19 s on 4 vCPUs (AMD EPYC)."]}}